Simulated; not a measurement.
{"formula": "Sr3CaMn2O5S2", "space_group": "I-4m2", "property": "relaxed structure and formation energy", "method": {"name": "r²SCAN", "program": "dft", "known_error": "On oxides and halides in our tests, it missed measured formation enthalpies by 0.07 eV per atom and volumes by 1% on average. Its competing phases and elements may have used any of our builds. Put on one zero, their energies agreed within 0.13 meV per atom in nine of ten, but about one magnetic run in fifty ended in another state."}, "notes": ["A learned potential took the relaxation's first steps, and DFT finished it. No distortion of lower symmetry was looked for, except any that an order of spins or orbitals brings, so the crystal may be unstable against one.", "The hull is built from a list of measured and predicted phases of these elements, in the same method. Most of those were relaxed by a learned potential and then loosely by DFT, which in a few left the potential's cell as it was.", "In our tests the cohesive energies of 22 transition metals missed by 0.4 eV per atom on average, and a compound carries its elements' errors in proportion.", "A label such as Sr1 counts that element's sites, in the structure's order.", "Our list of phases has no other structure of this formula, so none was compared.", "The relaxed crystal is itself among the listed phases, one from the Materials Project.", "Its gap is called direct or indirect in the zone of the magnetic cell, which is twice as large as the crystal's primitive cell and folds its bands.", "r²SCAN can choose the wrong magnetic order, or give one to a crystal that really has none."], "caution": "Some of these results are doubtful; see the notes after them.", "values": {"formation_energy_eV_per_atom": -2.499, "energy_above_hull_meV_per_atom": 92, "cohesive_energy_eV_per_atom": 5.12, "band_gap_eV": 1.05, "gap_is_direct": false, "least_direct_gap_eV": 1.1, "density_g_per_cm3": 4.3, "volume_Å3_per_atom": 16.55, "magnetic_order": "antiferromagnetic", "kind_of_order_is_decided_in_this_method": true, "net_moment_μB_per_formula_unit": 0.0, "dimensions_of_bonding": 3, "is_polar": false, "nearest_neighbours_Å": {"Mn–O": 1.93, "Sr–O": 2.53, "Ca–S": 2.7}, "neighbours": {"Sr1": "12 O (4 at 2.71, 4 at 2.91 and 4 at 2.92 Å) [SrO₁₂ cuboctahedron]", "Sr2": "4 O at 2.53 Å and 4 S at 3.13 Å [SrO₄S₄ square antiprism]", "Ca": "4 S at 2.70 Å [CaS₄ tetrahedron, angles 91 to 120°]", "Mn": "5 O (4 at 1.93 and 1 at 1.97 Å) [MnO₅ square pyramid]", "O1": "2 Mn at 1.97 Å (180° apart) and 4 Sr at 2.71 Å", "O2 and O3": "2 Mn at 1.93 Å (167° apart) and 4 Sr (2 at 2.53 and 2 at 2.91 to 2.92 Å)", "S": "2 Ca at 2.70 Å (91° apart) and 4 Sr at 3.13 Å"}, "shortest_distances_of_other_pairs_Å": {"Sr–Mn": 3.3, "Sr–Sr": 3.84, "Ca–Ca": 3.84, "Mn–Mn": 3.84, "Sr–Ca": 3.96}, "lowest_mixture_of_other_formulas": [{"formula": "Sr2Mn2O5", "space_group": "Pbam", "share_of_atoms": 0.346, "formation_energy_eV_per_atom": -2.637, "structure_is_from": "the Materials Project"}, {"formula": "SrS", "space_group": "Fm-3m", "share_of_atoms": 0.308, "formation_energy_eV_per_atom": -2.464, "structure_is_from": "the Materials Project"}, {"formula": "CaMn2O4", "space_group": "Pbcm", "share_of_atoms": 0.269, "formation_energy_eV_per_atom": -2.498}, {"formula": "CaO", "space_group": "Fm-3m", "share_of_atoms": 0.077, "formation_energy_eV_per_atom": -3.219, "structure_is_from": "the Materials Project"}], "energy_above_that_mixture_meV_per_atom": 92}, "structure": {"cell": {"a": 3.836, "c": 29.245}, "sites": [["Sr", "2a", 0, 0, 0], ["Sr", "4e", 0, 0, 0.1315], ["Ca", "2c", 0, 0.5, 0.25], ["Mn", "4e", 0, 0, 0.4326], ["O", "2b", 0, 0, 0.5], ["O", "4f", 0, 0.5, 0.0751], ["O", "4f", 0, 0.5, 0.575], ["S", "4e", 0, 0, 0.3148]], "relaxed_in": "r²SCAN", "before_relaxation": {"source": "a calculated one from the Alexandria database", "space_group": "I-4m2", "cell": {"a": 3.977, "c": 28.61}, "sites": [["Sr", "2a", 0, 0, 0], ["Sr", "4e", 0, 0, 0.1313], ["Ca", "2c", 0, 0.5, 0.25], ["Mn", "4e", 0, 0, 0.4314], ["O", "2b", 0, 0, 0.5], ["O", "4f", 0, 0.5, 0.0759], ["O", "4f", 0, 0.5, 0.5757], ["S", "4e", 0, 0, 0.3151]]}}, "notes_on_the_results": {"notes": ["Through its 12 O, Sr1 shares faces with 6 Sr and 8 Mn, and corners with 12 Sr. Through its 4 O and 4 S, Sr2 shares faces with 5 Sr, edges with 2 Ca and 4 Mn, and corners with 8 Sr and 4 Ca. Through its 4 S, Ca shares edges with 4 Sr, and corners with 8 Sr and 4 Ca (Ca–S–Ca 91°). Through its 5 O, Mn shares faces with 4 Sr, edges with 4 Sr, and corners with 5 Mn (Mn–O–Mn 167 to 180°).", "The formation energy is relative to fcc Sr (ferromagnetic in r²SCAN, unlike the real metal; the moments lower that metal by about 8 meV per Sr atom), fcc Ca, antiferromagnetic δ-Mn (lower in r²SCAN than its usual form), O₂ molecules and orthorhombic S₈.", "Against the structure on which the magnetic orders were first compared, the lowest one's relaxation strains the crystal by up to 2.5%.", "Without a U, the gap in r²SCAN of a compound with moments on an open d shell can be several times too narrow."]}, "run_times": {"relaxation_and_ground_state": ["The learned potential PET-OMat, first guess at the structure, which DFT may not use (13 atoms): 7 s on 4 vCPUs (AMD EPYC).", "r²SCAN single point, 2 runs (13 atoms, spin-polarised): 15 s (49 k-points) and 25 s (200 k-points, light settings) on 4 vCPUs (AMD EPYC).", "r²SCAN single point, 14 runs (spin-polarised): from 12 s (26 atoms, 100 k-points, light settings) to 2.3 min (52 atoms, 144 k-points, light settings) on 16 vCPUs (AMD EPYC), summing to 7.2 min.", "r²SCAN relaxation, 4 runs (spin-polarised): from 21 s (13 atoms, 200 k-points, 7 steps) to 42 s (26 atoms, 42 k-points, 6 steps) on 16 vCPUs (AMD EPYC), summing to 2.2 min.", "r²SCAN single point with band energies, 2 runs (26 atoms, 96 k-points, spin-polarised): 35 s (bands at 21 k-points) and 41 s (bands at 45 k-points) on 16 vCPUs (AMD EPYC).", "Together these used 2.9 vCPU-hours."]}}